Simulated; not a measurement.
{"series": "H going under γ-TiAl(110)", "what_changes": "the coverage", "about": "These values are gathered from the members' own records, and the series may have further members that aren't given here. A pair of members is compared in the methods that have both. The methods disagree on it if two put it in opposite orders, each by more than any stated margin, and it's otherwise too close to tell if one is within that margin. Signs are counted likewise. A percentage is null where the mean size is within the margin. Agreement between methods doesn't show that they're right.", "quantities": [{"quantity": "the shallow state's energy over that on the face, in eV", "methods_and_checks": ["Plane-wave PAW DFT in VASP 6.6.1, with its usual datasets at 450 eV. rev-vdW-DF2 made the structures, from the proposals of the learned potential PET-MAD. RPBE, BEEF-vdW and r²SCAN+rVV10 are single points on those, with all lengths scaled to each one's own lattice. The face is an ideal one, in a small cell with no other defect, and energies are electronic unless they say otherwise. The shallow zone is the first 2 to 3 Å under the face, and the deep one the next as many. The values are for one atom going under, while any others stay on the face. Our check against measurements, mostly quoted ones, had only lone atoms in pure metals, with no halogen and only two on a lattice site. It added the interstitials' zero-point energies. For the deepest H's energy against the enthalpy of solution in the bulk, in 14 cases (H), rev-vdW-DF2 was off by a mean 0.11 eV (24% of their mean size), and by 21% in the changes between them, which met our mark. The first figure is 42% in RPBE, 52% in BEEF-vdW and 23% in r²SCAN+rVV10. For the face's state against the deepest, beside the enthalpy of segregation, in 15 cases (C, S, Si and H), rev-vdW-DF2 was off by a mean 0.29 eV (23% of their mean size), and by 56% in the changes between them, which missed our mark. The first figure is 25% in RPBE, 25% in BEEF-vdW and 30% in r²SCAN+rVV10. Those on a lattice site were off by 0.70 eV (50%) and 0.75 eV (79%), against measurements that we had marked beforehand as weak. For the barriers against measured ones, most of which are of diffusion in the bulk and were set beside the inner hop's, in 15 cases (C, H, N and O), rev-vdW-DF2 was off by a mean 0.24 eV (18% of their mean size), and by 34% in the changes between them, which missed our mark. The first figure is 17% in RPBE, 19% in BEEF-vdW and 19% in r²SCAN+rVV10."], "members": [{"member": "1.5 on each nm²", "rev-vdW-DF2": 0.48, "RPBE": 0.51, "BEEF-vdW": 0.54, "r²SCAN+rVV10": 0.5}, {"member": "10.2 on each nm²", "note": "The top before the shallow state is mainly a motion of other atoms than the one that goes in, so its prefactors are rough.", "rev-vdW-DF2": 0.26, "RPBE": 0.38, "BEEF-vdW": 0.43, "r²SCAN+rVV10": 0.24}], "agreement": {"margin": 0.05, "all methods": {"on_each_member's_sign": {"agree": 2, "disagree": 0}, "on_each_pair's_order": {"agree": 1, "disagree": 0}}, "RPBE against rev-vdW-DF2": {"on_each_member's_sign": {"agree": 2, "disagree": 0}, "on_each_pair's_order": {"agree": 1, "disagree": 0}, "mean_difference": 0.075, "mean_absolute_difference_as_percent_of_the_mean_size": 20.3, "mean_absolute_difference_in_changes_between_members_as_percent_of_their_mean_size": 40.9}, "BEEF-vdW against rev-vdW-DF2": {"on_each_member's_sign": {"agree": 2, "disagree": 0}, "on_each_pair's_order": {"agree": 1, "disagree": 0}, "mean_difference": 0.115, "mean_absolute_difference_as_percent_of_the_mean_size": 31.1, "mean_absolute_difference_in_changes_between_members_as_percent_of_their_mean_size": 50.0}, "r²SCAN+rVV10 against rev-vdW-DF2": {"on_each_member's_sign": {"agree": 2, "disagree": 0}, "on_each_pair's_order": {"agree": 1, "disagree": 0}, "mean_difference": 0.0, "mean_absolute_difference_as_percent_of_the_mean_size": 5.4, "mean_absolute_difference_in_changes_between_members_as_percent_of_their_mean_size": 18.2}}}, {"quantity": "the deep state's energy over that on the face, in eV", "methods_and_checks": ["Plane-wave PAW DFT in VASP 6.6.1, with its usual datasets at 450 eV. rev-vdW-DF2 made the structures, from the proposals of the learned potential PET-MAD. RPBE, BEEF-vdW and r²SCAN+rVV10 are single points on those, with all lengths scaled to each one's own lattice. The face is an ideal one, in a small cell with no other defect, and energies are electronic unless they say otherwise. The shallow zone is the first 2 to 3 Å under the face, and the deep one the next as many. The values are for one atom going under, while any others stay on the face. Our check against measurements, mostly quoted ones, had only lone atoms in pure metals, with no halogen and only two on a lattice site. It added the interstitials' zero-point energies. For the deepest H's energy against the enthalpy of solution in the bulk, in 14 cases (H), rev-vdW-DF2 was off by a mean 0.11 eV (24% of their mean size), and by 21% in the changes between them, which met our mark. The first figure is 42% in RPBE, 52% in BEEF-vdW and 23% in r²SCAN+rVV10. For the face's state against the deepest, beside the enthalpy of segregation, in 15 cases (C, S, Si and H), rev-vdW-DF2 was off by a mean 0.29 eV (23% of their mean size), and by 56% in the changes between them, which missed our mark. The first figure is 25% in RPBE, 25% in BEEF-vdW and 30% in r²SCAN+rVV10. Those on a lattice site were off by 0.70 eV (50%) and 0.75 eV (79%), against measurements that we had marked beforehand as weak. For the barriers against measured ones, most of which are of diffusion in the bulk and were set beside the inner hop's, in 15 cases (C, H, N and O), rev-vdW-DF2 was off by a mean 0.24 eV (18% of their mean size), and by 34% in the changes between them, which missed our mark. The first figure is 17% in RPBE, 19% in BEEF-vdW and 19% in r²SCAN+rVV10."], "members": [{"member": "1.5 on each nm²", "rev-vdW-DF2": 0.4, "RPBE": 0.43, "BEEF-vdW": 0.46, "r²SCAN+rVV10": 0.39}, {"member": "10.2 on each nm²", "note": "The top before the shallow state is mainly a motion of other atoms than the one that goes in, so its prefactors are rough.", "rev-vdW-DF2": 0.17, "RPBE": 0.3, "BEEF-vdW": 0.35, "r²SCAN+rVV10": 0.13}], "agreement": {"margin": 0.05, "all methods": {"on_each_member's_sign": {"agree": 2, "disagree": 0}, "on_each_pair's_order": {"agree": 1, "disagree": 0}}, "RPBE against rev-vdW-DF2": {"on_each_member's_sign": {"agree": 2, "disagree": 0}, "on_each_pair's_order": {"agree": 1, "disagree": 0}, "mean_difference": 0.08, "mean_absolute_difference_as_percent_of_the_mean_size": 28.1, "mean_absolute_difference_in_changes_between_members_as_percent_of_their_mean_size": 43.5}, "BEEF-vdW against rev-vdW-DF2": {"on_each_member's_sign": {"agree": 2, "disagree": 0}, "on_each_pair's_order": {"agree": 1, "disagree": 0}, "mean_difference": 0.12, "mean_absolute_difference_as_percent_of_the_mean_size": 42.1, "mean_absolute_difference_in_changes_between_members_as_percent_of_their_mean_size": 52.2}, "r²SCAN+rVV10 against rev-vdW-DF2": {"on_each_member's_sign": {"agree": 2, "disagree": 0}, "on_each_pair's_order": {"agree": 1, "disagree": 0}, "mean_difference": -0.025, "mean_absolute_difference_as_percent_of_the_mean_size": 8.8, "mean_absolute_difference_in_changes_between_members_as_percent_of_their_mean_size": 13.0}}}, {"quantity": "the barrier from the face to the shallow state, in eV", "methods_and_checks": ["Plane-wave PAW DFT in VASP 6.6.1, with its usual datasets at 450 eV. rev-vdW-DF2 made the structures, from the proposals of the learned potential PET-MAD. RPBE, BEEF-vdW and r²SCAN+rVV10 are single points on those, with all lengths scaled to each one's own lattice. The face is an ideal one, in a small cell with no other defect, and energies are electronic unless they say otherwise. The shallow zone is the first 2 to 3 Å under the face, and the deep one the next as many. The values are for one atom going under, while any others stay on the face. Our check against measurements, mostly quoted ones, had only lone atoms in pure metals, with no halogen and only two on a lattice site. It added the interstitials' zero-point energies. For the deepest H's energy against the enthalpy of solution in the bulk, in 14 cases (H), rev-vdW-DF2 was off by a mean 0.11 eV (24% of their mean size), and by 21% in the changes between them, which met our mark. The first figure is 42% in RPBE, 52% in BEEF-vdW and 23% in r²SCAN+rVV10. For the face's state against the deepest, beside the enthalpy of segregation, in 15 cases (C, S, Si and H), rev-vdW-DF2 was off by a mean 0.29 eV (23% of their mean size), and by 56% in the changes between them, which missed our mark. The first figure is 25% in RPBE, 25% in BEEF-vdW and 30% in r²SCAN+rVV10. Those on a lattice site were off by 0.70 eV (50%) and 0.75 eV (79%), against measurements that we had marked beforehand as weak. For the barriers against measured ones, most of which are of diffusion in the bulk and were set beside the inner hop's, in 15 cases (C, H, N and O), rev-vdW-DF2 was off by a mean 0.24 eV (18% of their mean size), and by 34% in the changes between them, which missed our mark. The first figure is 17% in RPBE, 19% in BEEF-vdW and 19% in r²SCAN+rVV10."], "members": [{"member": "1.5 on each nm²", "rev-vdW-DF2": 0.94, "RPBE": 0.95, "BEEF-vdW": 1.0, "r²SCAN+rVV10": 1.01}, {"member": "10.2 on each nm²", "note": "The top before the shallow state is mainly a motion of other atoms than the one that goes in, so its prefactors are rough.", "rev-vdW-DF2": 0.97, "RPBE": 1.12, "BEEF-vdW": 1.18, "r²SCAN+rVV10": 1.03}], "agreement": {"margin": 0.05, "all methods": {"on_each_member's_sign": {"agree": 2, "disagree": 0}, "on_each_pair's_order": {"agree": 0, "disagree": 0, "too_close_to_tell": 1}}, "RPBE against rev-vdW-DF2": {"on_each_member's_sign": {"agree": 2, "disagree": 0}, "on_each_pair's_order": {"agree": 0, "disagree": 0, "too_close_to_tell": 1}, "mean_difference": 0.08, "mean_absolute_difference_as_percent_of_the_mean_size": 8.4, "mean_absolute_difference_in_changes_between_members_as_percent_of_their_mean_size": null}, "BEEF-vdW against rev-vdW-DF2": {"on_each_member's_sign": {"agree": 2, "disagree": 0}, "on_each_pair's_order": {"agree": 0, "disagree": 0, "too_close_to_tell": 1}, "mean_difference": 0.135, "mean_absolute_difference_as_percent_of_the_mean_size": 14.1, "mean_absolute_difference_in_changes_between_members_as_percent_of_their_mean_size": null}, "r²SCAN+rVV10 against rev-vdW-DF2": {"on_each_member's_sign": {"agree": 2, "disagree": 0}, "on_each_pair's_order": {"agree": 0, "disagree": 0, "too_close_to_tell": 1}, "mean_difference": 0.065, "mean_absolute_difference_as_percent_of_the_mean_size": 6.8, "mean_absolute_difference_in_changes_between_members_as_percent_of_their_mean_size": null}}}, {"quantity": "the barrier from the shallow state to the deep state, in eV", "methods_and_checks": ["Plane-wave PAW DFT in VASP 6.6.1, with its usual datasets at 450 eV. rev-vdW-DF2 made the structures, from the proposals of the learned potential PET-MAD. RPBE, BEEF-vdW and r²SCAN+rVV10 are single points on those, with all lengths scaled to each one's own lattice. The face is an ideal one, in a small cell with no other defect, and energies are electronic unless they say otherwise. The shallow zone is the first 2 to 3 Å under the face, and the deep one the next as many. The values are for one atom going under, while any others stay on the face. Our check against measurements, mostly quoted ones, had only lone atoms in pure metals, with no halogen and only two on a lattice site. It added the interstitials' zero-point energies. For the deepest H's energy against the enthalpy of solution in the bulk, in 14 cases (H), rev-vdW-DF2 was off by a mean 0.11 eV (24% of their mean size), and by 21% in the changes between them, which met our mark. The first figure is 42% in RPBE, 52% in BEEF-vdW and 23% in r²SCAN+rVV10. For the face's state against the deepest, beside the enthalpy of segregation, in 15 cases (C, S, Si and H), rev-vdW-DF2 was off by a mean 0.29 eV (23% of their mean size), and by 56% in the changes between them, which missed our mark. The first figure is 25% in RPBE, 25% in BEEF-vdW and 30% in r²SCAN+rVV10. Those on a lattice site were off by 0.70 eV (50%) and 0.75 eV (79%), against measurements that we had marked beforehand as weak. For the barriers against measured ones, most of which are of diffusion in the bulk and were set beside the inner hop's, in 15 cases (C, H, N and O), rev-vdW-DF2 was off by a mean 0.24 eV (18% of their mean size), and by 34% in the changes between them, which missed our mark. The first figure is 17% in RPBE, 19% in BEEF-vdW and 19% in r²SCAN+rVV10."], "members": [{"member": "1.5 on each nm²", "rev-vdW-DF2": 0.47, "RPBE": 0.44, "BEEF-vdW": 0.46, "r²SCAN+rVV10": 0.5}, {"member": "10.2 on each nm²", "note": "The top before the shallow state is mainly a motion of other atoms than the one that goes in, so its prefactors are rough.", "rev-vdW-DF2": 0.45, "RPBE": 0.42, "BEEF-vdW": 0.44, "r²SCAN+rVV10": 0.49}], "agreement": {"margin": 0.05, "all methods": {"on_each_member's_sign": {"agree": 2, "disagree": 0}, "on_each_pair's_order": {"agree": 0, "disagree": 0, "too_close_to_tell": 1}}, "RPBE against rev-vdW-DF2": {"on_each_member's_sign": {"agree": 2, "disagree": 0}, "on_each_pair's_order": {"agree": 0, "disagree": 0, "too_close_to_tell": 1}, "mean_difference": -0.03, "mean_absolute_difference_as_percent_of_the_mean_size": 6.5, "mean_absolute_difference_in_changes_between_members_as_percent_of_their_mean_size": null}, "BEEF-vdW against rev-vdW-DF2": {"on_each_member's_sign": {"agree": 2, "disagree": 0}, "on_each_pair's_order": {"agree": 0, "disagree": 0, "too_close_to_tell": 1}, "mean_difference": -0.01, "mean_absolute_difference_as_percent_of_the_mean_size": 2.2, "mean_absolute_difference_in_changes_between_members_as_percent_of_their_mean_size": null}, "r²SCAN+rVV10 against rev-vdW-DF2": {"on_each_member's_sign": {"agree": 2, "disagree": 0}, "on_each_pair's_order": {"agree": 0, "disagree": 0, "too_close_to_tell": 1}, "mean_difference": 0.035, "mean_absolute_difference_as_percent_of_the_mean_size": 7.6, "mean_absolute_difference_in_changes_between_members_as_percent_of_their_mean_size": null}}}]}